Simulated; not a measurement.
{"formula": "SnHPO4", "space_group": "P2_1/c", "property": "point defect", "of": {"defect": "Sn vacancy"}, "method": {"name": "r²SCAN+rVV10 supercell at one k-point, searched from several starting structures in PBEsol, corrected for its size, and set against HSE06's band edges", "program": "VASP 6.6.1, with our DFT code for the band edges and the permittivity, and pydefect 0.10.1 for the correction"}, "notes": ["Charges from +2 to −4 were calculated, in a supercell of 112 atoms whose images lie 10.1 Å apart. There, at one mean-value k-point, away from Γ, VASP relaxed 43 defect structures with PBEsol, and then, with r²SCAN+rVV10, the best at each charge that the defect held. A relaxation stops, often at its first step in the second functional, once it is predicted to gain under 4 meV more in the first or 8 meV in the second, and that gain is counted. One that runs out of steps may have up to 50 meV left. The size correction (after Kumagai and Oba) uses a static permittivity of 10 to 44 by axis.", "The remaining notes are on the crystal's structure and ground state.", "The gap in r²SCAN+rVV10 is typically 20 to 30% too narrow, by our tests."], "caution": "Some of these results are doubtful; see the notes after them.", "values": {"stable_charges": null, "transition_levels": null, "formation_energy_with_fermi_level_at_valence_band_top_eV": null, "formation_energy_with_fermi_level_in_mid_gap_eV": null}, "structure": {"cell": {"a": 4.595, "b": 13.431, "c": 5.753, "beta": 98.37}, "sites": [["Sn", "4e", 0.0609, 0.1552, 0.119], ["H", "4e", 0.4118, 0.0131, 0.7093], ["P", "4e", 0.4184, 0.6506, 0.9251], ["O", "4e", 0.186, 0.7183, 0.7864], ["O", "4e", 0.3127, 0.2135, 0.4658], ["O", "4e", 0.3039, 0.59, 0.1151], ["O", "4e", 0.4878, 0.0805, 0.7699]], "relaxed_in": "r²SCAN+rVV10", "starting_structure": "a measured one from the Crystallography Open Database"}, "ground_state": {"method": "r²SCAN+rVV10", "program": "our DFT code", "energy_above_hull_meV_per_atom": 0, "magnetic_order": "none"}, "notes_on_the_results": {"notes": ["The band edges are HSE06's, by our DFT code, 4.5 eV apart. Aligned by the mean electrostatic potential, HSE06's valence-band top lies 0.41 eV below r²SCAN+rVV10's, and its conduction-band bottom 0.34 eV above r²SCAN+rVV10's, whose gap is 3.70 eV with the supercell's settings. These values leave out spin–orbit coupling, which narrows the ground state's gap by 0.03 eV. Unless it is said below, a deep level stays put while those edges move, so its depth changes by that edge's shift.", "The defect's levels aren't settled, since at a charge of +2 the whole cell rearranged. Started from the same rearrangement, the perfect supercell gains nothing that matters in PBEsol, so the rearrangement is the defect's own, and reaches too far for this cell.", "The study goes on without counting those runs of the defect, so none of the numbers below is settled. As the Fermi level rises through the gap, the defect's charge goes from 0 to −1, then −2. (0/−1) isn't settled: it comes out 0.61 eV above the valence-band top and 3.84 eV below the conduction-band bottom, but would move towards the trapped hole's level by as much as that one is too deep. The crossing (0/−2) doesn't depend on that, and lies 1.12 eV above the valence-band top. (−1/−2) lies 1.63 eV above the valence-band top and 2.82 eV below the conduction-band bottom: its hole traps itself on a single Sn (one with 3 O neighbours). That comes from the closed shell's own orbital, counted from the band edge, which avoids the self-interaction that spreads such a carrier. This level moves with that edge, so HSE06's shift is no part of its depth.", "At a charge of −2, its 5 nearest O (at first 2.16 to 2.58 Å away) move by 0.1 to 0.3 Å outwards. At a charge of 0, its 5 nearest O (at first 2.16 to 2.58 Å away) move by up to 0.4 Å outwards and 0.2 Å inwards. At a charge of −1 the defect has the trapped hole. 56% of its orbital is on one Sn, with 21% in all on two O nearby. The Sn's 3 bonds to O, of 2.12 to 2.21 Å, shorten by between 0.09 and 0.16 Å. The Sn moves 0.26 Å relative to those neighbours.", "Formation energy, not settled: 0.65 eV with the Fermi level in mid-gap (2.86 eV at the valence-band top and −3.80 eV at the conduction-band bottom), with a chemical potential, counted from the element at 0 K, of −0.50 eV for Sn, in equilibrium with solid SnPO₄ (structure by analogy), solid SnP₂O₇ from the Materials Project and solid Sn(PO₄)(OH) (structure by analogy). By these energies the crystal can't form from H₂ and O₂ at 1000 K and 1 bar (−0.71 eV for H and −1.10 eV for O), so the growth that needs the least of those gases is taken, whether or not it is the best. Under the conditions that favour it least, it costs 0.34 eV more. Where the energy is below zero, the defect would form until it had moved the Fermi level.", "At a charge of −1 the defect can capture an electron from the conduction-band bottom, which frees 2.82 eV. Its luminescence isn't settled, since its levels aren't, so these numbers are only for information. The atoms then move, by 5.1 amu^½ Å in mass-weighted distance, and give 1.45 eV to phonons, so the emission peaks at 1.37 eV. Of that relaxation, 0.41 eV is the correction for the cell's size, mostly for the ions' polarisation beyond it. The motion and its forces are only those within the cell. By the forces that set off that motion, the phonons' mean energy is 81 meV, and so the Huang–Rhys factor is 18. That makes the band 0.81 eV wide at half its height in the cold, and 0.84 eV at 300 K. The two states' parabolas cross 0.32 eV up, which is the classical barrier to capture without light. Any error in HSE06's gap passes into these energies.", "At a charge of +2 at least one starting structure didn't settle, or rearranged the whole cell, and is left out. At the higher charges, the vacancy's holes can bond the anions around it in many ways. So further starting structures brought those anions together, or moved one towards the empty site. The most promising new structures, if any, were also relaxed in r²SCAN+rVV10, and count where it finds them clearly lower. A still lower one isn't ruled out. At a charge of +1, r²SCAN+rVV10's own state would be stable. It is left out, since this method can't put a further hole's energy on the same footing as the trapped first one's, so the defect may well turn positive.", "These further numbers aren't settled. A state at a charge of +2 isn't counted, since the whole cell rearranged. If it is counted, then by r²SCAN+rVV10's own states, at +2, +1, 0, −1 and −2, without the trapped one, (+2/−2) lies 1.15 eV above the valence-band top."], "on_the_method": {"known_error": "This sort of defect wasn't checked systematically, but donors' levels deeper than 0.1 eV were 0.4 eV from measured ones on average, and anion vacancies' 0.6 eV; formation energies were 0.5 eV off for Schottky and Frenkel pairs, nearly all in halides, and a like calculation of neutral oxygen vacancies was 0.8 eV off."}}, "run_times": {"this_property": ["Our DFT code, r²SCAN single point (28 atoms, 30 k-points): 19 s on 4 vCPUs (AMD EPYC).", "Our DFT code, r²SCAN single point (28 atoms, 112 k-points): 16 s on 16 vCPUs (AMD EPYC).", "Our DFT code, r²SCAN single point with band energies, 2 runs (28 atoms, 30 k-points): 16 s (bands at 72 k-points) and 17 s (bands at 17 k-points) on 16 vCPUs.", "Our DFT code, HSE06 single point (28 atoms, 16 k-points): 72 s on 16 vCPUs (AMD EPYC).", "Our DFT code, r²SCAN single point with band energies (28 atoms, 72 k-points, bands at 4 k-points): 16 s on 16 vCPUs (AMD EPYC).", "Our DFT code, r²SCAN DFPT Γ-point phonons, permittivity and Born charges with their ground state (28 atoms, 30 k-points, further k-points of its own for the field's response): 73 s on 16 vCPUs (AMD EPYC).", "pydefect, finite-size charge corrections, 48 runs: 2 to 10 s each on 4 vCPUs, summing to 2.7 min.", "Its runs, timed or not, include those on the perfect crystal, and any on an element, but not those behind its hull of competing phases."]}}